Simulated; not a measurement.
{"subject": "Diffusion of one Mo adatom on Cu(111) with Ta in a quarter of its top layer", "series": ["Adatoms on Cu(111) with Ta in a quarter of its top layer, in which the adatom changes", "Mo adatoms on Cu(111), with a solute in a quarter of its top layer, in which the solute changes"], "substrate": "The cell has Cu₆₀Ta₄ and one adatom, in 10.07 × 10.07 Å at 60°, and is 21.7 Å high. It was cut from the fcc crystal (a = 3.561 Å in r²SCAN+rVV10), with close-packed rows along x, and its lowest 32 atoms are held. The added element's arrangement is a chosen model, p(2×2), and wasn't compared with others, such as mixed, clustered or misfitted ones. The clean slab was relaxed in each semilocal method, also from one random shake, which found nothing lower by over 0.02 eV. No other reconstruction was tried, whatever the real face does.", "method": {"r²SCAN+rVV10": "Plane-wave PAW in the DFT code, with a cutoff of 450 eV (the middle of a smooth one), 3 × 3 k-points centred on Γ, Gaussian smearing of 0.15 eV extrapolated to zero, and a dipole correction. Spin is collinear, with a free moment. Each site and saddle is converged to 0.03 eV/Å on DFT's own forces, and each saddle's DFT curvature along its path is negative or nearly zero, unless a doubt says otherwise. Forces had an SCF tolerance of 1e-6 eV an atom, which is looser than the default. Each energy had the default, and the program's search for lower electronic states.", "PBEsol": "Converged in the same way at its own lattice constant (+0.1%), with a cutoff of 420 eV. Its points began at r²SCAN+rVV10's, and it had no search of its own for other sites or paths.", "RPBE": "Converged in the same way at its own lattice constant (+3.2%), with a cutoff of 420 eV. Its points began at r²SCAN+rVV10's, and it had no search of its own for other sites or paths.", "search": "The learned potential PET-MAD-S v1.6.0 and then PET-OMAD-S v1.0.0, corrected to this case's 39 r²SCAN+rVV10 points, proposed the structures. From 10 unlike places it found 4 sites and traced 7 paths between sites, and 4 exchanges with one surface atom, of which DFT followed the lowest if it came within about 0.6 eV of the hops. Every energy here is DFT's, but which sites a saddle joins, and the stability of each point in other directions, rest on that corrected potential.", "left_out": "The energies have no zero-point or thermal part, and no spin–orbit coupling. The cell is neutral, and the surface has no defects but those named."}, "known_errors": ["No measurement on a strained, capped, alloyed or partly covered metal was compared. Against 87 measured barriers on flat faces, mostly of metals, r²SCAN+rVV10's median error is 26% (0.08 eV), more often too high than too low, which misses our mark of 20%. Between cases that share an adatom or a substrate and differ by over 0.1 eV, it has the right order in 169 of 186 pairs, with a mean error of 47% of the mean difference. The measurements have errors too, and those of different laboratories sometimes differ severalfold. On the 67 that all three have, the median errors are 25% in r²SCAN+rVV10, 26% in PBEsol and 19% in RPBE.", "Against 26 measured adsorption energies of metal atoms, nearly all on metals, r²SCAN+rVV10's median error is 26% (0.53 eV; always guessing the measured median gives 15%), and it binds too strongly in 21. That misses our mark of 10%.", "A harder search from other starts, begun on another potential, was made for 24 random cases of this sort. It changed none of 31 barriers by over 0.03 eV, and 2 more had a value in only one of the searches. Rearranged structures are only met by chance, and it met one over 0.1 eV below the usual search's lowest in 1 of those cases. In one its lowest site was 1.6 eV (20%) higher.", "In 15 random cases on flat metals, two more layers with a finer k-mesh and more vacuum changed barriers by a mean of 0.01 eV (2% of their mean size) and at most 0.03 eV, and adsorption energies by a mean of 0.04 eV (1% or less of their mean size) and at most 0.14 eV. In 1 case the larger cell gave no barrier. In one more the two cells' lowest sites were unlike structures, 2.8 eV apart.", "In 11 random cases on flat metals, a wider cell changed barriers by a mean of 0.01 eV (3% of their mean size) and at most 0.07 eV, and adsorption energies by a mean of 0.04 eV (1% of their mean size) and at most 0.11 eV. In one more the two cells' lowest sites were unlike structures, 1.1 eV apart."], "meanings": "An adsorption energy is from the clean slab and the free atom, and is negative where the atom binds. A barrier for hopping is the highest saddle on the lowest route that was found from the adatom's lowest site to a copy of it, less that site's energy. A structure counts as rearranged, and not as a site, if an atom of the slab has left its place, or if the adatom lies over 2 Å below where it would touch the slab from above (by covalent radii). In an exchange the adatom takes a surface atom's place, and that atom becomes the adatom. Its barrier also counts from the lowest site.", "doubts": ["Some of these results are doubtful; see the notes after them."], "energies_eV": {"barrier for hopping, in the easiest direction": {"r²SCAN+rVV10": 0.595, "PBEsol": 0.394, "RPBE": 0.357}, "barrier for exchange with a surface atom": {"r²SCAN+rVV10": 0.624, "PBEsol": 0.538, "RPBE": 0.669}, "adsorption energy": {"r²SCAN+rVV10": -3.556, "PBEsol": -4.407, "RPBE": -3.572}, "energy after an exchange, from the adatom's lowest site": {"r²SCAN+rVV10": -1.901}, "adsorption energy in the rearranged structure": {"r²SCAN+rVV10": -4.359}}, "agreement_between_methods": ["The barrier for hopping spans 0.238 eV among these 3 methods, or 53% of their mean size.", "The adsorption energy spans 0.851 eV among these 3 methods, or 22% of their mean size.", "Of the easiest hop and exchange, the easiest hop is lower in r²SCAN+rVV10, PBEsol and RPBE.", "They agree on the sign of each energy that more than one of them gives."], "rates_per_second": {"about": "At 25, 100, 250 and 400 °C, for crossing one copy of that saddle from the site that its barrier counts from, by transition-state theory with no tunnelling or recrossing. The prefactors haven't been checked against measurements, and an error of 0.1 eV in a barrier changes a rate 49-fold at 25 °C and 5.6-fold at 400 °C.", "hopping, in the easiest direction": {"prefactor": "6.2e12, 7.8e12, 1.1e13, 1.4e13 (assumed to be kT/h, so these rates may be tenfold off or more)", "r²SCAN+rVV10": "5.4e2, 7.2e4, 2.0e7, 4.9e8", "PBEsol": "1.4e6, 3.7e7, 1.7e9, 1.6e10", "RPBE": "5.7e6, 1.2e8, 4.0e9, 3.0e10", "fastest_over_slowest": "1.1e4, 1.6e3, 2.0e2, 61"}, "exchange with a surface atom": {"prefactor": "6.2e12, 7.8e12, 1.1e13, 1.4e13 (assumed to be kT/h, so these rates may be tenfold off or more)", "r²SCAN+rVV10": "1.8e2, 2.9e4, 1.1e7, 3.0e8", "PBEsol": "5.0e3, 4.2e5, 7.2e7, 1.3e9", "RPBE": "3.1e1, 7.2e3, 3.9e6, 1.4e8", "fastest_over_slowest": "1.6e2, 59, 18, 9.6"}}, "routes_in_r²SCAN+rVV10": {"barrier for hopping, in the easiest direction": "Routes of this height span the whole plane. On the corrected potential one of them has 4 moves, of 1.3, 1.6, 1.3 and 1.2 Å, and advances by (-2.5, 4.4) Å.", "barrier for exchange with a surface atom": "On the corrected potential the Cu atom that is pushed out ends 1.0 Å from where the adatom was."}, "sites_and_saddles_in_r²SCAN+rVV10": {"lowest site": {"nearest_neighbours_A": "1 Ta at 2.29", "height_over_the_clean_slab's_outermost_atom_A": 1.66, "most_displaced_atom_of_the_slab": "Cu, by 1.29 Å, with its neighbours 1 Cu at 2.43, 1 Cu at 2.46, 1 Cu at 2.47, 1 Ta at 2.53, 1 Ta at 2.65 Å", "adatom's_Bader_charge_e": 0.16, "adatom's_Hirshfeld_moment_muB": 1.76, "cell's_moment_muB": 2.21, "change_in_the_work_function_eV": -0.31, "atoms_around_the_adatom_A": "Mo 0.00 0.00 0.00; Ta -1.13 -0.69 -1.87; Cu 0.68 1.82 -1.74; Cu 1.93 -0.37 -1.73; Cu -1.72 1.84 -1.52; Cu 0.76 -2.46 -1.52; Cu -3.17 0.09 -0.59; Cu -1.48 -2.83 -0.58; Cu -0.60 1.08 -3.85; Cu 3.17 1.80 -1.79; Cu 0.67 -1.11 -3.85"}, "saddle of the hop": {"energy_over_the_lowest_site_eV": 0.595, "place": "0.4 Å from an fcc hollow (above no atom of the second layer)", "nearest_neighbours_A": "1 Ta at 2.28", "height_over_the_clean_slab's_outermost_atom_A": 1.73, "most_displaced_atom_of_the_slab": "Cu, by 0.31 Å", "adatom's_Bader_charge_e": 0.2, "adatom's_Hirshfeld_moment_muB": 1.91, "cell's_moment_muB": 2.02, "change_in_the_work_function_eV": -0.35, "adatom's_rough_share_of_the_motion_along_the_path": 0.3, "atoms_around_the_adatom_A": "Mo 0.00 0.00 0.00; Ta -0.99 -0.55 -1.98; Cu 1.65 -0.56 -1.84; Cu 0.31 1.74 -1.83; Cu 0.39 -2.66 -1.54; Cu -2.13 1.70 -1.57; Cu 2.87 1.68 -1.80; Cu -2.18 -2.72 -1.60; Cu -3.47 -0.49 -1.63"}, "saddle of the exchange": {"energy_over_the_lowest_site_eV": 0.624, "nearest_neighbours_A": "1 Ta at 2.35, 1 Cu at 2.38, 1 Cu at 2.45", "height_over_the_clean_slab's_outermost_atom_A": 1.65, "most_displaced_atom_of_the_slab": "Cu, by 1.46 Å, with its neighbours 1 Cu at 2.35, 1 Cu at 2.43, 1 Mo at 2.45, 1 Ta at 2.54, 1 Ta at 2.66 Å", "adatom's_Bader_charge_e": 0.16, "adatom's_Hirshfeld_moment_muB": 1.42, "cell's_moment_muB": 1.25, "change_in_the_work_function_eV": -0.28, "adatom's_rough_share_of_the_motion_along_the_path": 0.36, "atoms_around_the_adatom_A": "Mo 0.00 0.00 0.00; Ta 1.37 1.32 -1.39; Cu 0.47 -1.01 -2.10; Cu -1.03 2.15 -0.57; Cu -2.05 -0.82 -1.78; Cu 2.90 -0.79 -1.69; Ta -0.90 -3.04 -1.58; Ta -3.21 1.39 -1.63; Cu 1.62 -3.03 -1.77; Cu 0.35 0.61 -3.87; Cu 0.41 3.65 -1.82"}, "end of the exchange": {"energy_over_the_lowest_site_eV": -1.901, "nearest_neighbours_A": "2 Ta at 2.42, 1 Cu at 2.45", "height_over_the_clean_slab's_outermost_atom_A": 0.02, "most_displaced_atom_of_the_slab": "Cu, by 2.49 Å, with its neighbours 1 Cu at 2.40, 1 Cu at 2.41, 1 Mo at 2.45 Å", "place": "in the place of the atom that it pushed out", "adatom's_Bader_charge_e": 0.08, "adatom's_Hirshfeld_moment_muB": 0.0, "change_in_the_work_function_eV": -0.11, "atoms_around_the_adatom_A": "Mo 0.00 0.00 0.00; Ta -2.41 0.07 0.12; Ta 2.42 0.07 0.12; Cu 0.00 1.78 1.68; Cu -1.29 -2.22 -0.09; Cu 1.30 -2.22 -0.09; Cu -1.27 -0.65 -2.22; Cu 1.27 -0.65 -2.22; Cu 0.00 1.54 -2.23; Cu -1.35 2.34 -0.23; Cu 1.35 2.34 -0.22; Cu 0.00 -2.82 -2.19; Cu -2.52 1.52 -2.24; Cu 2.52 1.52 -2.24"}, "other site 1": {"energy_over_the_lowest_site_eV": 0.15, "place": "0.2 Å from a bridge", "nearest_neighbours_A": "1 Ta at 2.21", "height_over_the_clean_slab's_outermost_atom_A": 1.71, "most_displaced_atom_of_the_slab": "Ta, by 0.62 Å", "adatom's_Bader_charge_e": 0.13, "adatom's_Hirshfeld_moment_muB": 0.0, "change_in_the_work_function_eV": -0.52, "atoms_around_the_adatom_A": "Mo 0.00 0.00 0.00; Ta -1.67 -0.95 -1.09; Cu 0.83 -1.17 -1.94; Cu -0.60 1.32 -1.93; Cu 1.97 1.15 -1.74; Cu -0.50 -3.19 -1.85; Cu -3.02 1.18 -1.85; Ta 3.32 -1.00 -1.71; Ta 0.79 3.39 -1.71; Cu 0.77 0.45 -3.91"}, "rearranged structure": {"energy_over_the_lowest_site_eV": -0.803, "nearest_neighbours_A": "1 Ta at 2.36, 1 Cu at 2.50", "height_over_the_clean_slab's_outermost_atom_A": 0.1, "most_displaced_atom_of_the_slab": "Cu, by 2.46 Å, with its neighbours 1 Ta at 2.52, 1 Cu at 2.53, 1 Ta at 2.54 Å", "adatom's_Bader_charge_e": 0.22, "adatom's_Hirshfeld_moment_muB": 0.49, "cell's_moment_muB": 0.58, "change_in_the_work_function_eV": -0.11, "atoms_around_the_adatom_A": "Mo 0.00 0.00 0.00; Ta 0.84 -2.21 -0.08; Cu 2.49 -0.01 -0.19; Cu -1.23 2.20 -0.21; Cu -2.55 0.03 -0.23; Cu -1.61 -1.88 0.94; Cu 1.35 2.28 -0.21; Cu -0.05 1.41 -2.28; Cu -1.29 -0.83 -2.20; Cu 1.18 -0.77 -2.31; Cu 2.45 1.39 -2.29; Cu -2.55 1.41 -2.29; Cu -0.14 -3.06 -2.29; Cu 2.32 -2.90 1.86"}}, "clean_surface": {"work_function_eV": {"r²SCAN+rVV10": 4.47, "PBEsol": 4.49, "RPBE": 4.31}, "top_layer's_d_band_centre_from_the_Fermi_level_eV": {"r²SCAN+rVV10": {"Cu": -3.51, "Ta": -0.45}}}, "free_atom": {"moment_muB": {"r²SCAN+rVV10": 6.0, "PBEsol": 6.0, "RPBE": 6.0}}, "notes_on_the_results": {"doubts": ["The search met a structure in which the atom has gone beneath the surface, or displaced or reacted with its atoms, and which is 0.80 eV lower in r²SCAN+rVV10. So any barriers are those of a metastable adatom, and the barrier to that structure, which wasn't calculated, may be lower.", "At the lowest site one of the slab's atoms has moved by 1.3 Å, so the adatom is partly embedded or the surface has buckled under it.", "The methods give the adatom unlike spins at its lowest site, with 1.8 μB in r²SCAN+rVV10, 0.0 μB in PBEsol and 1.3 μB in RPBE."]}, "run_times": ["r²SCAN+rVV10 relaxation of a bulk metal in the DFT code (1 atoms): 8 s on 8 vCPUs (AMD EPYC).", "r²SCAN+rVV10 relaxation of a clean slab (64 atoms): 464 s on 16 vCPUs (AMD EPYC).", "search for sites and paths on the learned potential PET-MAD-S v1.6.0 (65 atoms): 757 s on 8 vCPUs (AMD EPYC).", "r²SCAN+rVV10 single points that steer the search in the DFT code, 12 runs (65 atoms): 164 to 717 s each on 16 vCPUs (AMD EPYC, AMD EPYC 9755, Intel Xeon, Intel Xeon 6975P-C).", "search for sites and paths on the learned potential PET-OMAD-S v1.0.0, corrected to the DFT points so far, 3 runs (65 atoms): 369 to 513 s each on 8 vCPUs (AMD EPYC).", "r²SCAN+rVV10 points that settle a minimum, and its search for lower states, in the DFT code, 4 runs (65 atoms): 397 to 962 s each on 16 vCPUs (AMD EPYC, Intel Xeon).", "r²SCAN+rVV10 points that settle a saddle, and its search for lower states, in the DFT code, 2 runs (65 atoms): 716 to 1,177 s each on 16 vCPUs (Intel Xeon).", "r²SCAN+rVV10 single point of a clean slab, with the search for lower states, in the DFT code (64 atoms): 743 s on 16 vCPUs (AMD EPYC).", "r²SCAN+rVV10 states of a free atom in the DFT code (1 atoms): 25 s on 8 vCPUs (AMD EPYC).", "PBEsol relaxation of a bulk metal in the DFT code (1 atoms): 7 s on 8 vCPUs (AMD EPYC).", "PBEsol relaxation of a clean slab, 2 runs (64 atoms): 33 to 321 s each on 16 vCPUs (AMD EPYC).", "PBEsol single point of a clean slab, with the search for lower states, in the DFT code (64 atoms): 247 s on 16 vCPUs (AMD EPYC).", "PBEsol states of a free atom in the DFT code (1 atoms): 10 s on 8 vCPUs (AMD EPYC).", "PBEsol points that settle a minimum, and its search for lower states, in the DFT code, 2 runs (65 atoms): 668 to 683 s each on 16 vCPUs (AMD EPYC, AMD EPYC 9755).", "PBEsol points that settle a saddle, and its search for lower states, in the DFT code, 2 runs (65 atoms): 492 to 1,554 s each on 16 vCPUs (AMD EPYC, Intel Xeon).", "RPBE relaxation of a bulk metal in the DFT code (1 atoms): 6 s on 8 vCPUs (AMD EPYC).", "RPBE relaxation of a clean slab, 2 runs (64 atoms): 38 to 362 s each on 16 vCPUs (AMD EPYC).", "RPBE single point of a clean slab, with the search for lower states, in the DFT code (64 atoms): 335 s on 16 vCPUs (AMD EPYC).", "RPBE states of a free atom in the DFT code (1 atoms): 9 s on 8 vCPUs (AMD EPYC).", "RPBE points that settle a minimum, and its search for lower states, in the DFT code, 2 runs (65 atoms): 331 to 1,311 s each on 16 vCPUs (AMD EPYC, Intel Xeon).", "RPBE points that settle a saddle, and its search for lower states, in the DFT code, 2 runs (65 atoms): 948 to 2,194 s each on 16 vCPUs (Intel Xeon)."]}